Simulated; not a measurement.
{"formula": "C14H32Br6P2Se", "space_group": "P-1", "property": "spin–orbit splittings at the band edges", "method": {"name": "r²SCAN with spin–orbit coupling", "program": "dft", "known_error": "In our tests on 11 semiconductors with no atom heavier than tellurium, r²SCAN's split-off energies were typically 5% under the measured ones (in Carrier and Wei, arXiv:cond-mat/0403409), while its gaps are usually too narrow, and its spin splittings have had only one test against measurement (Sakano et al., arXiv:1205.3005)."}, "notes": ["The bands, and so the gap, were made self-consistent with spin–orbit coupling, with no atom moved.", "The crystal has an inversion, which with time reversal keeps every level twofold, so no band's spins are split.", "Coordinates of k are in the reciprocal axes of the conventional cell.", "The remaining notes are on the crystal's structure and ground state.", "In a crystal of molecules, the gap in r²SCAN+rVV10 was typically 35 to 45% narrower than by G₀W₀ in our tests."], "structure": {"cell": {"a": 7.817, "b": 8.636, "c": 9.919, "alpha": 109.51, "beta": 91.34, "gamma": 103.74}, "sites": [["C", "2i", 0.0884, 0.3095, 0.6487], ["C", "2i", 0.2873, 0.3627, 0.6376], ["C", "2i", 0.3174, 0.975, 0.6263], ["C", "2i", 0.3248, 0.1101, 0.7738], ["C", "2i", 0.3484, 0.5476, 0.6454], ["C", "2i", 0.4146, 0.4765, 0.9501], ["C", "2i", 0.4249, 0.0777, 0.8912], ["H", "2i", 0.0203, 0.3354, 0.5643], ["H", "2i", 0.0393, 0.1745, 0.6322], ["H", "2i", 0.0559, 0.3836, 0.7531], ["H", "2i", 0.1891, 0.1106, 0.8012], ["H", "2i", 0.2361, 0.8546, 0.629], ["H", "2i", 0.2579, 0.0012, 0.5382], ["H", "2i", 0.2913, 0.5551, 0.547], ["H", "2i", 0.3173, 0.2793, 0.5353], ["H", "2i", 0.299, 0.6309, 0.7363], ["H", "2i", 0.2982, 0.4182, 0.9933], ["H", "2i", 0.3638, 0.948, 0.8861], ["H", "2i", 0.3867, 0.588, 0.9346], ["H", "2i", 0.4121, 0.1606, 0.9989], ["H", "2i", 0.4501, 0.9605, 0.6042], ["H", "2i", 0.4353, 0.9108, 0.1244], ["H", "2i", 0.4923, 0.5947, 0.6535], ["P", "2i", 0.4117, 0.3222, 0.7726], ["Se", "1a", 0, 0, 0], ["Br", "2i", 0.0538, 0.7063, 0.9741], ["Br", "2i", 0.1664, 0.1269, 0.2614], ["Br", "2i", 0.3189, 0.6493, 0.2807]], "relaxed_in": "r²SCAN+rVV10", "starting_structure": "a measured one from the Crystallography Open Database"}, "values": {"r²SCAN_gap_without_the_coupling_eV": 2.32, "r²SCAN_gap_with_the_coupling_eV": 2.28, "valence_top_at": "zone-boundary point k = (0.5, 0, 0)", "conduction_bottom_at": "zone-boundary point k = (0.5, −0.5, 0)", "valence_spin_splitting_meV": 0, "valence_spin_splitting_coefficient_α_eV_Å": 0, "conduction_spin_splitting_meV": 0, "conduction_spin_splitting_coefficient_α_eV_Å": 0}, "ground_state": {"method": "r²SCAN+rVV10", "program": "dft", "energy_above_hull_meV_per_atom": 25, "magnetic_order": "none"}, "notes_on_the_results": {"notes": ["Without the coupling, neither edge is a threefold level that lies clear of the other bands, so no split-off energy is given."]}, "run_times": {"this_property": ["r²SCAN single point, 2 runs (55 atoms): 8 s (18 k-points) and 15 s (72 k-points) on 16 vCPUs (AMD EPYC).", "r²SCAN single point with band energies, 2 runs (55 atoms, 18 k-points): 16 s (bands at 60 k-points) and 24 s (bands at 78 k-points) on 16 vCPUs (AMD EPYC).", "r²SCAN+SOC single point with band energies (55 atoms, 18 k-points, with a search for the band edges over many further k-points): 24 s on 16 vCPUs (AMD EPYC).", "Together these used 23 vCPU-minutes."]}}